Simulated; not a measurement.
{"material": "amorphous As₃₃Se₅₃S₁₄", "nominal_atomic_percent": {"As": 33.0, "S": 14.0, "Se": 53.0}, "how_its_cells_were_made": "A learned potential (a NEP) cooled 6 melts of about 100 atoms (starting temperature 1200 K) at 0.7 K/ps, under 0.3 GPa, and another, PET-MAD, annealed them. VASP, in r²SCAN+rVV10 without spin, then relaxed each glass's atoms and volume at 0 K. The melts were cooled under a load, which was chosen to bring six trial glasses near their measured densities. So fast a quench leaves more disorder than a real glass has, and the composition may really crystallise or unmix.", "cell": "Number 3 of 6. One cell's values scatter about the glass's.", "atoms_in_the_cell": {"As": 32, "S": 14, "Se": 52}, "structure": {"method": "A learned potential's quench, last relaxed in r²SCAN+rVV10 by our DFT code.", "cubic_cell_side_angstrom": 14.041, "positions_angstrom": {"As": [[13.1, 5.26, 6.32], [5.39, 14.0, 8.17], [2.39, 12.77, 7.16], [5.92, 9.88, 4.36], [13.24, 13.05, 10.7], [9.83, 13.42, 11.67], [1.31, 1.7, 0.14], [7.48, 7.78, 10.69], [7.01, 14.01, 1.41], [6.27, 5.66, 0.85], [1.08, 9.47, 13.61], [3.73, 8.58, 11.5], [1.05, 2.17, 6.36], [1.09, 4.1, 11.34], [6.5, 4.75, 8.88], [2.89, 5.86, 8.92], [11.03, 1.34, 8.83], [1.69, 0.38, 3.38], [1.28, 4.05, 2.34], [12.49, 6.1, 1.33], [7.22, 11.12, 11.1], [12.23, 10.9, 8.15], [12.31, 0.11, 5.58], [12.79, 11.99, 2.88], [11.89, 9.36, 1.14], [8.92, 5.92, 3.59], [9.51, 4.82, 11.05], [13.87, 7.87, 8.17], [3.55, 7.85, 5.74], [8.64, 11.13, 6.27], [3.85, 8.16, 2.17], [4.19, 0.02, 13.64]], "S": [[13.58, 1.82, 4.72], [5.87, 12.57, 0.1], [1.75, 11.24, 8.76], [12.05, 4.76, 4.34], [6.0, 3.97, 2.38], [13.67, 7.41, 5.94], [11.72, 11.38, 10.34], [10.87, 11.63, 6.48], [2.86, 12.55, 12.58], [11.84, 0.43, 11.8], [2.32, 3.73, 9.47], [10.1, 4.48, 4.94], [6.04, 8.72, 2.38], [2.79, 1.31, 5.14]], "Se": [[1.27, 8.86, 11.29], [1.14, 9.71, 7.23], [5.24, 0.84, 2.77], [9.25, 13.81, 9.35], [5.36, 0.94, 11.67], [1.3, 4.53, 5.8], [2.98, 10.88, 0.02], [3.68, 13.1, 2.77], [6.73, 4.31, 12.92], [8.36, 9.71, 9.51], [9.69, 12.11, 0.99], [11.66, 4.11, 11.87], [0.68, 12.36, 4.27], [8.17, 13.15, 4.77], [10.43, 1.63, 0.34], [8.74, 9.48, 4.65], [0.66, 6.38, 2.23], [4.91, 3.22, 11.8], [11.61, 8.63, 8.6], [4.09, 6.55, 0.32], [3.32, 9.92, 4.57], [10.04, 4.94, 8.64], [10.53, 1.53, 6.47], [1.02, 1.72, 11.78], [7.5, 2.82, 7.73], [6.77, 4.89, 4.22], [7.87, 12.0, 2.8], [13.39, 11.21, 13.24], [8.24, 6.31, 8.03], [9.34, 4.79, 1.49], [6.76, 9.28, 12.55], [9.29, 2.5, 2.14], [5.95, 8.15, 6.01], [13.11, 4.41, 10.01], [13.13, 0.14, 8.53], [3.59, 6.38, 3.77], [13.81, 12.83, 0.83], [8.75, 1.36, 12.68], [5.79, 1.74, 6.58], [4.71, 12.36, 6.53], [4.68, 5.19, 7.39], [13.52, 2.98, 1.07], [2.79, 3.57, 0.46], [3.06, 0.25, 8.89], [9.67, 9.91, 0.29], [5.04, 11.35, 10.04], [11.42, 13.94, 3.33], [9.58, 7.12, 11.71], [4.65, 9.16, 9.35], [3.97, 6.22, 11.03], [12.44, 7.73, 13.51], [11.5, 7.69, 2.85]]}}, "density": {"method": "The volume that VASP's r²SCAN+rVV10 gave after the learned potential's quench.", "known_error": "It was about 4% under the measured density in 32 chalcogenide glasses and films.", "g_per_cm3": 4.17}, "thermal_conductivity": {"method": "Calculated by the harmonic theory of Allen and Feldman, in r²SCAN+rVV10 without spin, by our plane-wave PAW DFT code. That relaxed the cell's atoms again at its volume, to 0.003 eV/Å, and found its force constants by perturbation theory, at 300 eV and Γ. They were interpolated to 4×4×4 wavevectors, with the long-ranged forces of the Born charges. A mode's diffusivity sums its couplings to the others by the heat flux, and we gave that sum's delta function a Gaussian's standard deviation of 0.41 meV, which is four spacings of the lower half of the modes. The modes have Bose–Einstein statistics, and the structure is frozen at every temperature. Anharmonicity, the long free paths of sound waves, any electrons' heat and a film's interfaces are left out.", "known_error": "It usually reads low, and it failed its check on changes. For about 35 chalcogenide glasses and films at room temperature, it gave a median of about 0.75 of the measured value, and 0.6 to 1.15 for eight in ten. Most bulk selenides read about 0.7, as did Ge₂Sb₂Te₅, the best-measured film, while one laboratory's films and two Te-rich glasses mostly read high. It followed the changes among bulk Ge–Ga–Se glasses, but among like tellurides it did worse than assuming none. Other temperatures are unchecked, and many such glasses soften or crystallise below 600 K.", "cautions": ["Some of these results are doubtful; see the notes after them."], "at_300_k_w_per_m_k": 0.156, "along_x_y_and_z_at_300_k_w_per_m_k": [0.166, 0.163, 0.14], "by_temperature_w_per_m_k": {"100 K": 0.141, "150 K": 0.15, "200 K": 0.153, "250 K": 0.155, "300 K": 0.156, "400 K": 0.158, "500 K": 0.158, "600 K": 0.158}, "notes_on_the_results": {"cautions": ["In this cell, some interpolated modes away from Γ are imaginary, and are left out."]}}, "dielectric_response": {"method": "Perturbation theory in r²SCAN+rVV10 by our DFT code, on one shifted k-point, with the ions' part from the harmonic modes at Γ. One soft mode can dominate that part in a cell.", "known_error": "These weren't checked against measurements, and defect levels in a quenched cell's gap can inflate them. In 99 chalcogenide cells the electronic constant was a median 6% above that of a method in VASP, and the static one 9%.", "electronic_dielectric_constant": 8.22, "static_dielectric_constant": 12.2, "mean_born_charges_e": {"As": 1.92, "S": -1.22, "Se": -0.85}}, "run_times": ["r²SCAN+rVV10 relaxation, perturbation theory with a field and Allen–Feldman sums in our DFT code (98 atoms): 1,054 s on 16 vCPUs (AMD EPYC)."]}